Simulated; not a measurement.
{"formula": "SnSb2Te4", "space_group": "R-3m", "property": "infrared spectrum", "method": {"name": "r²SCAN+rVV10, from the harmonic vibrations at Γ and the Born charges, with the response to a field in r²SCAN", "program": "dft", "known_error": "In our tests of r²SCAN on 200 measured infrared and Raman lines of 41 crystals, half of the frequencies were within 1.6% and nine in ten within 7%, soft ones worst, but no intensity was compared with a measurement."}, "notes": ["By symmetry, the optical modes are 3A1g + 3Eg, seen in Raman spectra alone; and 3A2u + 3Eu, seen in infrared spectra alone.", "The lines are at their harmonic, transverse frequencies. Stability away from Γ wasn't calculated. Intensities are areas, averaged over directions and for a mole of the formula as it's written. A relative one has the largest as 100, and is null where symmetry forbids the line. Brackets give the direction of the field that is absorbed. Only the main shares of the kinetic energy are given. A line with no motion named may still stretch bonds.", "The remaining notes are on the crystal's structure and ground state.", "Without spin–orbit coupling, a narrow gap in r²SCAN+rVV10 of a compound of Sb, Te, Hg or Tl can be too wide as well as too narrow.", "With spin–orbit coupling a gap in r²SCAN+rVV10 is usually too narrow, so it needn't be nearer the real one than the gap without."], "caution": "Some of these results are doubtful; see the notes after them.", "structure": {"cell": {"a": 4.337, "c": 41.917}, "sites": [["Sn", "3a", 0, 0, 0], ["Sb", "6c", 0, 0, 0.4254], ["Te", "6c", 0, 0, 0.1317], ["Te", "6c", 0, 0, 0.2884]], "relaxed_in": "r²SCAN+rVV10", "starting_structure": "a calculated one from the Materials Project"}, "values": {"infrared_active_lines": 6, "strongest_line_cm-1": 45, "its_intensity_km_per_mol": 6639, "total_intensity_km_per_mol": 7545, "highest_polar_longitudinal_frequency_cm-1": 162, "lines": [{"frequency_cm-1": 34, "symmetry": "Eg", "relative_intensity": null, "raman_active": true, "kinetic_energy": "Sb 59%, Te 41%"}, {"frequency_cm-1": 45, "symmetry": "Eu (⊥ c)", "relative_intensity": 100, "raman_active": false, "kinetic_energy": "Sb 47%, Te 42%", "motion": "stretches Sb–Te"}, {"frequency_cm-1": 51, "symmetry": "A1g", "relative_intensity": null, "raman_active": true, "kinetic_energy": "Te 62%, Sb 38%"}, {"frequency_cm-1": 61, "symmetry": "Eu (⊥ c)", "relative_intensity": 0, "raman_active": false, "kinetic_energy": "Sn 56%, Te 30%"}, {"frequency_cm-1": 83, "symmetry": "A2u (∥ c)", "relative_intensity": 1, "raman_active": false, "kinetic_energy": "Te 71%, Sn 18%"}, {"frequency_cm-1": 99, "symmetry": "Eg", "relative_intensity": null, "raman_active": true, "kinetic_energy": "Te 85%", "motion": "stretches Sb–Te"}, {"frequency_cm-1": 106, "symmetry": "Eg", "relative_intensity": null, "raman_active": true, "kinetic_energy": "Te 74%, Sb 26%", "motion": "stretches Sb–Te"}, {"frequency_cm-1": 108, "symmetry": "Eu (⊥ c)", "relative_intensity": 0, "raman_active": false, "kinetic_energy": "Te 69%, Sn 19%"}, {"frequency_cm-1": 113, "symmetry": "A1g", "relative_intensity": null, "raman_active": true, "kinetic_energy": "Te 100%"}, {"frequency_cm-1": 118, "symmetry": "A2u (∥ c)", "relative_intensity": 10, "raman_active": false, "kinetic_energy": "Sn 59%, Te 36%"}, {"frequency_cm-1": 159, "symmetry": "A2u (∥ c)", "relative_intensity": 0, "raman_active": false, "kinetic_energy": "Sb 55%, Te 35%", "motion": "stretches Sb–Te"}, {"frequency_cm-1": 166, "symmetry": "A1g", "relative_intensity": null, "raman_active": true, "kinetic_energy": "Sb 62%, Te 38%", "motion": "stretches Sb–Te"}]}, "ground_state": {"method": "r²SCAN+rVV10", "program": "dft", "energy_above_hull_meV_per_atom": 1, "magnetic_order": "none"}, "notes_on_the_results": {"notes": ["The Born charges, as means over directions and each element's atoms, are 6.23 for Sn, 7.89 for Sb and −5.50 for Te.", "Spin–orbit coupling closes the gap in r²SCAN+rVV10, so these values, which leave it out, may be far off."]}, "run_times": {"this_property": ["r²SCAN+rVV10 finite-difference Γ-point phonons with their ground state, 2 runs (7 atoms): 40 s (196 k-points) and 1.8 min (784 k-points) on 16 vCPUs.", "r²SCAN DFPT permittivity and Born charges with their ground state (7 atoms, 196 k-points, 1,323-point k-mesh for the density and further k-points of its own for the field's response): 3.8 min on 16 vCPUs (AMD EPYC).", "Together these used 99 vCPU-minutes."]}}